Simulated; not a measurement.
{"material": "amorphous SiO₂/largely crystalline HfO₂ with an oxide layer of 75% Ce and 25% Ac", "family": "dipole layers between amorphous silica and largely crystalline hafnia", "design": {"dopant": "Ac", "codopant": "Ce", "share": 75}, "added_cations_1e14_per_cm2": {"Ac": 1.81, "Ce": 5.44}, "method": "Learned potentials made this structure. NEP89 quenched the two films, and PET-MAD relaxed them, and then, with every mass set to 25 u, melted the middle of the stack at 5000 K, held it at 3200 K for 4.5 ps, cooled it to 1400 K in 9 ps and then to 100 K, and relaxed it. r²SCAN at 500 eV (PAW, Γ point, dipole correction) then relaxed it for up to 12 steps, towards 0.12 eV/Å. Atoms tagged 0 stayed where the potentials put them, and those tagged 2 moved as one body. The undoped stacks' and crystalline oxides' values were calculated beforehand in the DFT code, with the same PAW files. A threshold shift is the vacuum step of a blank, which is the same stack with a layer of HfO₂, less this stack's.", "check_against_measurements": "This method missed its check: for six elements, differences between mean shifts were 0.32 V off, where 0.25 was allowed and predicting no change gives 0.44. That supports a large change's direction, and not its size. The other quantities are unchecked. No measured shift was compared for Ac. No measured shift was compared for Ce.", "limits": "There is no silicon channel, gate metal or fixed charge, and the layer was put at the interface by hand. The potentials have no explicit long-range electrostatics. PET-MAD's energies favour large dipoles more than r²SCAN's do, so it probably exaggerates differences between layers. The slab's free faces can set its gap. The melt's height is fixed by an assumed volume for each oxide, which the added thickness mostly repeats.", "note": "This is one small glass. Its step scatters from glass to glass by 0.6 to 1.2 V, depending on the layer, so only the mean of many is a prediction. A state's shares are as the DFT code divides it among the atoms, and another division would give other shares.", "zero_of_the_shifts": "The blank only adds HfO₂ to HfO₂, which should shift nothing, yet its vacuum step lies 0.26 ± 0.05 V from that of the stack with no layer, for an unknown cause. So the zero of these shifts is unsure by about that much, and those from the blank were mostly more negative than the measured ones.", "threshold_shift_of_all_cells_V": {"mean": -0.595, "standard_error": 0.069, "cells": 121, "mean_from_the_stack_with_no_layer": -0.328}, "r2SCAN": {"vacuum_step_hafnia_less_silica_eV": -0.734, "slab_gap_eV": 1.599, "highest_filled_state_shares": {"Si": 0.0, "O": 0.92, "Hf": 0.03, "Ce": 0.04, "Ac": 0.01}, "lowest_empty_state_shares": {"Si": 0.0, "O": 0.03, "Hf": 0.0, "Ce": 0.97, "Ac": 0.0}, "threshold_shift_V": -0.806, "largest_force_left_eV_per_angstrom": 0.111, "dopants": {"Ac": {"effective_coordination_number": 5.92, "oxygen_bond_angstrom": 2.573, "share_of_its_oxygens_on_Si": 0.0, "share_of_its_oxygens_on_Hf": 0.83}, "Ce": {"effective_coordination_number": 4.55, "oxygen_bond_angstrom": 2.198, "share_of_its_oxygens_on_Si": 0.43, "share_of_its_oxygens_on_Hf": 0.38}}, "Si_O_Si_bridges": 43, "oxygens_on_one_Si": 10, "O_O_bonds": 0}, "structure_from_the_learned_potentials": {"cell_angstrom": [10.5, 10.5, 30.0], "elements": "Si O Si O O O O Si Si Si O Si Si O O O O O Si O O O Si Si O O Si O O Si Si O Si O O O O O Si O O Si O O O O O Si Si O O O O Si Si O O O O O O Si Si O O O O Si O Si O O O Hf Hf O Hf Hf O Hf Hf O O O O O O O O O Hf Hf Hf O O O O O O O Hf Hf Hf Hf O O O O Hf O O O Hf O O Hf O O O O O Hf O O O O O Hf O O O O Hf O Hf Hf Hf Hf O O O O O Hf O Ce O O Ce Ac O Ac O O Ce Ce O O O O O Ce O O O O Ce", "tags": "11111001000011011001110101010110000100111000010100101100000111001011101122211121121121111122211112121112121211111212221211212212111211111211122111111111111111111111111", "positions_angstrom": [[6.388, 6.821, 9.711], [0.548, 8.337, 10.528], [1.743, 4.398, 10.56], [5.885, 8.513, 13.799], [7.203, 0.349, 9.801], [4.228, 0.771, 6.04], [3.615, 0.023, 8.395], [0.042, 6.827, 10.171], [8.544, 1.323, 6.156], [1.654, 8.799, 6.66], [7.317, 7.693, 6.138], [6.32, 3.353, 6.192], [7.56, 2.825, 11.721], [7.253, 2.996, 10.118], [10.498, 6.438, 8.582], [6.739, 5.942, 11.031], [8.399, 4.167, 12.103], [3.289, 8.769, 6.491], [4.272, 9.977, 7.01], [6.694, 8.352, 10.061], [0.039, 10.271, 12.224], [7.964, 6.284, 13.439], [1.027, 1.058, 5.872], [5.894, 3.002, 9.224], [3.034, 5.487, 8.057], [4.731, 2.15, 9.935], [7.544, 6.204, 6.78], [9.188, 6.535, 10.986], [8.376, 9.32, 8.021], [1.39, 3.357, 13.334], [9.159, 9.592, 15.636], [3.107, 3.1, 7.166], [0.102, 6.146, 7.002], [7.594, 2.522, 5.608], [7.888, 10.376, 5.74], [8.569, 1.604, 12.106], [9.104, 5.886, 6.473], [1.35, 9.315, 8.202], [0.47, 9.936, 10.694], [9.817, 0.113, 9.832], [1.151, 5.864, 10.818], [2.081, 4.222, 7.702], [1.308, 1.248, 7.477], [0.946, 4.78, 6.694], [2.177, 1.953, 5.093], [1.295, 3.357, 11.685], [8.712, 1.345, 7.801], [6.718, 9.729, 10.886], [7.343, 9.203, 6.74], [6.665, 4.953, 6.2], [0.228, 9.261, 15.736], [1.139, 9.95, 5.613], [5.326, 10.156, 11.553], [4.076, 5.403, 9.318], [8.544, 0.18, 8.925], [5.803, 9.532, 7.132], [6.145, 2.661, 7.671], [0.892, 7.412, 6.352], [7.179, 6.339, 8.359], [6.164, 2.576, 12.506], [1.383, 3.762, 9.106], [8.947, 0.134, 12.626], [2.012, 0.276, 8.589], [4.918, 3.121, 5.355], [3.351, 4.679, 10.595], [10.025, 1.533, 5.511], [1.766, 0.328, 10.202], [8.093, 5.759, 11.923], [5.372, 4.524, 9.043], [3.613, 2.255, 5.866], [4.737, 6.851, 9.592], [7.951, 9.569, 11.946], [2.085, 9.704, 23.058], [9.091, 8.032, 24.188], [0.352, 5.596, 22.58], [0.357, 6.278, 20.632], [9.1, 2.725, 21.961], [9.099, 1.997, 17.724], [9.1, 4.606, 23.085], [3.583, 5.421, 18.447], [5.698, 7.955, 20.392], [7.342, 6.787, 24.316], [3.842, 3.694, 21.531], [7.458, 1.251, 21.872], [5.589, 1.64, 23.762], [0.38, 8.886, 20.815], [2.259, 1.004, 16.085], [7.633, 5.76, 16.451], [8.996, 9.823, 19.386], [3.856, 1.42, 18.089], [3.832, 0.305, 23.595], [7.333, 0.304, 23.606], [5.588, 8.041, 24.181], [3.924, 8.935, 20.755], [2.154, 9.757, 19.236], [0.39, 1.019, 18.04], [6.43, 7.63, 18.402], [3.844, 9.227, 24.898], [3.004, 3.11, 13.593], [9.092, 1.636, 23.778], [0.361, 0.261, 19.886], [2.025, 2.353, 17.817], [6.806, 9.506, 17.395], [3.852, 5.599, 22.578], [9.06, 1.846, 19.889], [2.091, 1.64, 23.76], [5.587, 1.726, 20.246], [2.08, 7.134, 22.381], [7.427, 5.756, 18.478], [3.701, 1.139, 21.794], [1.893, 4.301, 18.864], [3.934, 6.308, 20.414], [2.092, 2.693, 21.931], [5.602, 4.613, 23.075], [8.142, 3.007, 16.218], [0.331, 0.302, 23.605], [5.582, 7.133, 22.376], [3.841, 6.785, 24.319], [7.961, 8.498, 15.889], [0.337, 9.222, 24.906], [5.59, 4.74, 18.419], [7.319, 0.485, 20.034], [7.331, 9.225, 24.907], [0.344, 3.677, 21.525], [2.101, 4.61, 23.076], [0.342, 6.782, 24.325], [7.35, 3.718, 21.529], [7.357, 5.597, 22.578], [0.301, 1.126, 21.765], [7.303, 9.01, 20.991], [3.785, 6.515, 16.757], [5.59, 9.705, 23.046], [3.915, 0.476, 19.863], [3.047, 0.281, 12.822], [0.21, 5.507, 18.682], [9.068, 7.988, 20.463], [5.601, 2.744, 22.0], [2.088, 8.036, 24.186], [0.25, 5.877, 16.702], [9.163, 6.986, 18.753], [2.042, 6.99, 18.656], [9.094, 7.129, 22.38], [9.085, 9.7, 23.061], [2.162, 7.92, 20.436], [5.195, 9.558, 16.449], [4.072, 8.629, 12.97], [2.043, 1.79, 19.94], [9.016, 10.401, 14.2], [1.39, 0.296, 14.411], [2.856, 8.849, 16.906], [0.436, 2.195, 13.887], [5.641, 2.811, 16.813], [5.363, 4.638, 15.15], [7.279, 6.348, 20.58], [4.23, 1.784, 11.964], [9.586, 4.546, 15.665], [2.701, 8.867, 14.539], [8.988, 4.366, 18.532], [1.047, 4.736, 14.105], [5.675, 9.847, 19.238], [4.207, 6.56, 13.72], [3.332, 5.093, 14.984], [7.09, 1.18, 18.116], [0.223, 3.157, 16.885], [3.344, 3.819, 16.896], [8.644, 0.19, 16.705], [6.414, 6.764, 14.915]]}, "structure_after_r2SCAN": {"cell_angstrom": [10.5, 10.5, 30.0], "elements": "Si O Si O O O O Si Si Si O Si Si O O O O O Si O O O Si Si O O Si O O Si Si O Si O O O O O Si O O Si O O O O O Si Si O O O O Si Si O O O O O O Si Si O O O O Si O Si O O O Hf Hf O Hf Hf O Hf Hf O O O O O O O O O Hf Hf Hf O O O O O O O Hf Hf Hf Hf O O O O Hf O O O Hf O O Hf O O O O O Hf O O O O O Hf O O O O Hf O Hf Hf Hf Hf O O O O O Hf O Ce O O Ce Ac O Ac O O Ce Ce O O O O O Ce O O O O Ce", "tags": "11111001000011011001110101010110000100111000010100101100000111001011101122211121121121111122211112121112121211111212221211212212111211111211122111111111111111111111111", "positions_angstrom": [[6.403, 6.864, 9.696], [0.593, 8.314, 10.565], [1.795, 4.419, 10.6], [5.956, 8.497, 14.216], [7.207, 0.374, 9.806], [4.228, 0.771, 6.04], [3.615, 0.023, 8.395], [0.003, 6.829, 10.176], [8.544, 1.323, 6.156], [1.654, 8.799, 6.66], [7.317, 7.693, 6.138], [6.32, 3.353, 6.192], [7.637, 2.884, 11.652], [7.278, 3.045, 10.061], [10.498, 6.438, 8.582], [6.662, 5.975, 11.033], [8.412, 4.26, 12.03], [3.289, 8.769, 6.491], [4.272, 9.977, 7.01], [6.758, 8.373, 10.089], [0.099, 10.337, 12.257], [7.966, 6.405, 13.382], [1.027, 1.058, 5.872], [5.89, 3.038, 9.218], [3.034, 5.487, 8.057], [4.739, 2.189, 9.958], [7.544, 6.204, 6.78], [9.076, 6.653, 10.896], [8.376, 9.32, 8.021], [1.708, 3.345, 13.42], [9.385, 9.695, 15.426], [3.107, 3.1, 7.166], [0.102, 6.146, 7.002], [7.594, 2.522, 5.608], [7.888, 10.376, 5.74], [8.708, 1.708, 11.996], [9.104, 5.886, 6.473], [1.35, 9.315, 8.202], [0.485, 9.926, 10.73], [9.82, 0.038, 9.825], [0.941, 5.739, 10.9], [2.081, 4.222, 7.702], [1.308, 1.248, 7.477], [0.946, 4.78, 6.694], [2.177, 1.953, 5.093], [1.614, 3.33, 11.768], [8.712, 1.345, 7.801], [6.817, 9.743, 10.916], [7.343, 9.203, 6.74], [6.665, 4.953, 6.2], [0.384, 9.274, 15.093], [1.139, 9.95, 5.613], [5.451, 10.106, 11.671], [4.089, 5.489, 9.288], [8.544, 0.18, 8.925], [5.803, 9.532, 7.132], [6.145, 2.661, 7.671], [0.892, 7.412, 6.352], [7.179, 6.339, 8.359], [6.261, 2.558, 12.447], [1.463, 3.752, 9.148], [9.027, 0.256, 12.622], [2.012, 0.276, 8.589], [4.918, 3.121, 5.355], [3.338, 4.937, 10.613], [10.025, 1.533, 5.511], [1.762, 0.332, 10.198], [8.054, 5.842, 11.886], [5.347, 4.549, 9.039], [3.613, 2.255, 5.866], [4.772, 6.937, 9.476], [8.068, 9.641, 11.941], [2.76, 9.835, 23.212], [9.766, 8.164, 24.343], [1.027, 5.727, 22.734], [1.042, 6.433, 20.778], [9.774, 2.86, 22.121], [9.768, 1.942, 17.858], [9.776, 4.738, 23.24], [4.263, 5.551, 18.555], [6.346, 8.055, 20.54], [8.017, 6.919, 24.47], [4.515, 3.839, 21.682], [8.115, 1.398, 22.032], [6.265, 1.772, 23.917], [1.045, 9.01, 20.996], [2.799, 1.027, 16.24], [8.281, 5.836, 16.558], [9.666, 9.945, 19.556], [4.431, 1.398, 18.235], [4.508, 0.436, 23.75], [8.009, 0.436, 23.761], [6.264, 8.172, 24.336], [4.598, 9.061, 20.977], [2.838, 9.87, 19.456], [1.068, 1.028, 18.216], [7.04, 7.732, 18.504], [4.519, 9.358, 25.053], [3.287, 2.954, 13.695], [9.767, 1.768, 23.933], [1.035, 0.364, 20.09], [2.639, 2.435, 18.006], [7.521, 9.641, 17.565], [4.527, 5.73, 22.733], [9.72, 1.958, 20.026], [2.766, 1.772, 23.915], [6.256, 1.856, 20.368], [2.756, 7.265, 22.536], [8.098, 5.877, 18.596], [4.39, 1.302, 21.963], [2.552, 4.433, 19.005], [4.631, 6.449, 20.534], [2.763, 2.84, 22.099], [6.277, 4.744, 23.23], [8.746, 3.033, 16.468], [1.006, 0.434, 23.76], [6.258, 7.264, 22.53], [4.517, 6.917, 24.473], [8.294, 8.582, 15.905], [1.012, 9.354, 25.061], [6.261, 4.86, 18.529], [7.977, 0.579, 20.226], [8.006, 9.357, 25.061], [1.014, 3.82, 21.686], [2.776, 4.742, 23.231], [1.017, 6.913, 24.48], [8.025, 3.857, 21.681], [8.032, 5.728, 22.732], [0.964, 1.274, 21.934], [7.961, 9.126, 21.145], [4.513, 6.592, 16.816], [6.266, 9.837, 23.201], [4.584, 0.576, 20.072], [3.151, 0.15, 12.8], [0.92, 5.703, 18.812], [9.736, 8.107, 20.611], [6.274, 2.874, 22.151], [2.763, 8.167, 24.341], [1.061, 5.85, 16.803], [9.837, 7.16, 18.865], [2.764, 7.131, 18.78], [9.77, 7.261, 22.535], [9.76, 9.831, 23.215], [2.835, 8.038, 20.583], [5.989, 10.133, 16.621], [4.277, 8.548, 13.151], [2.696, 1.92, 20.11], [8.847, 10.654, 14.203], [1.777, 0.384, 14.574], [3.813, 9.228, 17.118], [0.695, 2.254, 14.02], [6.252, 2.762, 16.995], [5.84, 4.666, 15.23], [7.963, 6.476, 20.702], [4.343, 1.688, 11.986], [10.192, 4.58, 15.891], [3.145, 9.033, 14.848], [9.718, 4.576, 18.623], [1.471, 4.755, 14.171], [6.306, 9.94, 19.409], [4.326, 6.453, 13.779], [3.691, 5.067, 15.17], [7.816, 1.191, 18.277], [0.862, 3.131, 17.01], [3.955, 3.864, 17.062], [9.34, 0.162, 16.741], [6.755, 6.684, 15.169]]}, "run_times": ["melt and quench of 2 cells with the learned potential PET-MAD, 64 runs (167 atoms): 2,176 to 5,663 s each on 4 vCPUs (AMD EPYC, Intel Xeon).", "r²SCAN relaxation, 126 runs (167 atoms): 623 to 8,731 s each on 16 vCPUs (AMD EPYC, Intel Xeon).", "HSE06 single point, 4 runs (167 atoms): 1,169 to 1,828 s each on 16 vCPUs (AMD EPYC, Intel Xeon).", "r²SCAN relaxation, with no result as it passed its time limit: 21,604 s on 16 vCPUs (Intel Xeon)."]}